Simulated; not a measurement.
{"material": "amorphous B₅₇C₂₅N₁₈ at 1.877 g/cm³", "nominal_atomic_percent": {"B": 57.0, "C": 25.0, "N": 18.0}, "how_its_cells_were_made": "Learned potentials (NEPs) cooled 6 melts of about 100 atoms (starting temperature 3400 to 4100 K) at 7.4 to 130 K/ps, at the stated density. Of several coolings of each, the amorphous one of lowest energy was annealed by the learned potential PET-MAD. The amorphous ones were 5 from NEP89. VASP, in r²SCAN+rVV10 without spin, then relaxed each glass's atoms at 0 K. Springs hindered gas molecules from forming while it was hot. The density is an input. So fast a quench leaves far more dangling bonds than a real film has, and the composition may really crystallise or unmix.", "remarks": ["Some of these results are doubtful; see the notes after them."], "cells": 5, "density": {"method": "It's an input.", "g_per_cm3": 1.88}, "pressure": {"method": "The static pressure at that density, in r²SCAN+rVV10 by our DFT code.", "known_error": "It was within 1.5 GPa of VASP's in 19 films. It depends on the quench, and isn't a prediction of a deposited film's stress.", "gpa": -2.3}, "thermal_conductivity": {"method": "Calculated by the harmonic theory of Allen and Feldman, in r²SCAN+rVV10 without spin, by our plane-wave PAW DFT code. That relaxed each cell's atoms again at its volume, to 0.003 eV/Å, and found its force constants by perturbation theory, at 500 eV and the k-point (¼, ¼, ¼). They were interpolated to 4×4×4 wavevectors, with the long-ranged forces of the Born charges. Those forces are left out in cells 1, 3 and 4, where the filled and empty levels at that k-point, which may be a defect's, lie within 0.5 eV, and the levels there are smeared by 0.05 eV. A mode's diffusivity sums its couplings to the others by the heat flux, and we gave that sum's delta function a Gaussian's standard deviation of 2.2 to 2.3 meV, which is four spacings of the lower half of the modes. The modes have Bose–Einstein statistics, and the structure is frozen at every temperature. Anharmonicity, the long free paths of sound waves, any electrons' heat and a film's interfaces are left out.", "known_error": "It failed its check, and can read far too low. For 17 films of silicon nitride, silicon and carbon at room temperature, it gave a median 0.7 of the measured value, and 0.4 to 1.0 for eight in ten. It told them apart no better than one constant does. Hydrogenated silicon came out at a third of the measured value, and a bulk diamond-like carbon at under a tenth. Three carbon films read 0.8 to 1.5 at room temperature, and 0.4 to 0.9 at 100 K.", "numerical_tests": "In tests on ten networks' cells, more k-points moved the value at 300 K by 1% or less, and the Born charges' forces by up to 3%. Twice the atoms raised silicon's by 11%. VASP's force constants, with our own sum, agreed within about 1% in one cell.", "cautions": ["Some of these results are doubtful; see the notes after them."], "at_300_k_w_per_m_k": 1.32, "its_standard_error_over_the_cells": 0.02, "by_cell_at_300_k_w_per_m_k": {"1": 1.31, "2": 1.32, "3": 1.25, "4": 1.35, "5": 1.37}, "thermal_diffusivity_at_300_k_mm2_per_s": 0.72, "by_temperature_w_per_m_k": {"100 K": 0.385, "150 K": 0.657, "200 K": 0.914, "250 K": 1.14, "300 K": 1.32, "400 K": 1.59, "500 K": 1.76, "600 K": 1.87}, "notes_on_the_results": {"cautions": ["In every cell, halving or doubling the Gaussian changes the value at 100 K by 11 to 12%."]}}, "minimum_thermal_conductivity": {"method": "Cahill and Pohl's formula, for comparison, with the speeds of sound from Voigt's averages of VASP's r²SCAN+rVV10 elastic constants. For those a learned potential proposed how the ions follow a strain.", "known_error": "For 17 films, the value at 300 K was a median 0.75 of the measured one, and 0.55 to 1.5 for eight in ten. It told them apart no better than one constant does.", "longitudinal_and_transverse_speeds_km_per_s": [10.2, 5.81], "at_300_k_w_per_m_k": 1.6, "at_high_temperature_w_per_m_k": 2.6}, "thermodynamics": {"method": "Our harmonic sums over the same r²SCAN+rVV10 modes of our DFT code, at constant volume.", "known_error": "They weren't checked against measurements. They leave out anharmonicity, expansion, the glass transition and the configurational entropy.", "heat_capacity_j_per_g_k": {"100 K": 0.207, "150 K": 0.4, "200 K": 0.604, "250 K": 0.799, "300 K": 0.977, "400 K": 1.27, "500 K": 1.48, "600 K": 1.63}, "vibrational_entropy_at_300_k_j_per_k_and_mole_of_atoms": 7.98, "zero_point_energy_mev_per_atom": 135.0}, "vibrations": {"method": "Our sums over the same harmonic r²SCAN+rVV10 modes and Allen–Feldman diffusivities of our DFT code, with the cells pooled. A participation ratio is 1 where all atoms share a mode's energy equally.", "known_error": "They weren't checked against measurements. In four cells of various glasses, VASP's wavenumbers agreed within about 5 cm⁻¹ (root mean square). So small a cell describes the lowest band poorly, and overstates a localised mode's participation ratio.", "columns": ["per cent of the modes", "their mean diffusivity in mm²/s", "per cent of the conductivity at 300 K", "their mean participation ratio at Γ", "per cent of the infrared intensity at Γ, by the Born charges of cells 2 and 5"], "by_wavenumber_per_cm": {"0 to 200": [6.6, 1.134, 22.0, 0.37, 0.5], "200 to 400": [14.8, 0.809, 30.6, 0.44, 2.1], "400 to 600": [20.1, 0.674, 26.0, 0.46, 3.4], "600 to 800": [19.0, 0.6, 15.1, 0.45, 5.4], "800 to 1000": [12.5, 0.456, 4.5, 0.35, 10.1], "1000 to 1200": [14.5, 0.235, 1.5, 0.29, 28.8], "1200 to 1400": [9.7, 0.159, 0.4, 0.18, 34.2], "1400 to 1600": [1.9, 0.026, 0.0, 0.04, 6.7], "1600 to 1800": [0.5, 0.006, 0.0, 0.02, 2.8], "1800 to 2000": [0.3, 0.062, 0.0, 0.02, 6.0], "2000 to 2200": [0.1, 0.0, 0.0, 0.02, 0.0]}}, "notes_on_the_results": {"remarks": ["1 of the 6 melts ended with crystallites or stacked layers, and is left out."]}, "run_times": ["r²SCAN+rVV10 relaxation, perturbation theory and Allen–Feldman sums in our DFT code, 3 runs (99 atoms): 337 to 422 s each on 16 vCPUs (AMD EPYC).", "r²SCAN+rVV10 relaxation, perturbation theory with a field and Allen–Feldman sums in our DFT code, 2 runs (101 atoms): 541 to 684 s each on 16 vCPUs (AMD EPYC)."]}